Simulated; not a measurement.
{"formula": "NiPdPt2", "space_group": "P4/mmm", "property": "band gap", "method": {"name": "HSE06, without phonons or spin–orbit coupling", "program": "dft", "known_error": "In our tests HSE06 closed several narrow gaps, of up to 0.3 eV, and an optical one of 0.75 eV. A zero can also be false where the real crystal has a lower symmetry."}, "notes": ["The remaining notes are on the crystal's structure and ground state.", "r²SCAN can give a metal moments that are too large, or that the real one lacks, and can choose the wrong order."], "values": {"band_gap_eV": 0.0}, "structure": {"cell": {"a": 2.739, "c": 7.534}, "sites": [["Ni", "1a", 0, 0, 0], ["Pd", "1b", 0, 0, 0.5], ["Pt", "2h", 0.5, 0.5, 0.2294]], "relaxed_in": "r²SCAN", "starting_structure": "a calculated one from the Alexandria database"}, "ground_state": {"method": "r²SCAN", "program": "dft", "energy_above_hull_meV_per_atom": 0, "band_gap_eV": 0.0, "band_gap_with_spin_orbit_eV": 0.0, "magnetic_order": "ferromagnetic"}, "notes_on_the_results": {"notes": ["Neither spin has a gap at the Fermi level in HSE06."]}, "run_times": {"this_property": ["HSE06 single point with band energies (4 atoms, 288 k-points, bands at 8 k-points, spin-polarised): 3.5 min on 16 vCPUs (AMD EPYC).", "HSE06 single point (4 atoms, 288 k-points, spin-polarised): 51 s on 16 vCPUs (AMD EPYC).", "Together these used 70 vCPU-minutes."]}}